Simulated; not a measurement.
{"formula": "NbO2", "space_group": "P2_1/c", "property": "electric field gradients and quadrupole couplings", "method": {"name": "r²SCAN", "program": "dft", "known_error": "In our tests on 74 crystals, 83 quadrupole couplings of various elements lay typically 10% from the measured ones, and within 25% four times in five, though small ones can be far off."}, "notes": ["The gradients are for atoms at rest. Vzz is the tensor's principal value of largest size. A coupling is the size of eQVzz/h, for the isotope's tabulated quadrupole moment Q (Stone, IAEA, INDC(NDS)-0833, 2021). A site's number counts its element's sites in the structure's order."], "caution": "Some of these results are doubtful; see the notes after them.", "values": {"sites": {"Nb": {"Vzz_1e21_V_per_m2": -3.09, "asymmetry": 0.51, "Vzz_axis": "at 45° to its shortest bond (to O)", "isotope": "93Nb", "quadrupole_coupling_size_MHz": 23.9, "highest_NQR_line_MHz": 3.9}, "O1": {"Vzz_1e21_V_per_m2": -1.62, "asymmetry": 0.53, "isotope": "17O", "quadrupole_coupling_size_MHz": 1.01, "highest_NQR_line_MHz": 0.287}, "O2": {"Vzz_1e21_V_per_m2": -2.26, "asymmetry": 0.84, "isotope": "17O", "quadrupole_coupling_size_MHz": 1.4, "highest_NQR_line_MHz": 0.38}}}, "structure": {"cell": {"a": 5.692, "b": 4.845, "c": 5.7, "beta": 116.53}, "sites": [["Nb", "4e", 0.2309, 0.0227, 0.2156], ["O", "4e", 0.1242, 0.7281, 0.404], ["O", "4e", 0.4045, 0.1997, 0.6083]], "relaxed_in": "r²SCAN", "starting_structure": "a calculated one from the Open Quantum Materials Database"}, "ground_state": {"method": "r²SCAN", "program": "dft", "energy_above_hull_meV_per_atom": 0, "magnetic_order": "none"}, "notes_on_the_results": {"notes": ["By Löwdin's projections, Nb's d orbitals hold 3.27 electrons, and dxy + dx²−y² − (dxz + dyz)/2 − dz² is −0.06, with z along the axis of Vzz. These counts move charge from anions to cations, so they compare only between sites with like neighbours, and to about 0.03 electron. A positive imbalance makes Vzz more positive, but uneven p orbitals, which aren't counted, often outweigh it.", "Where the asymmetry is near 1, Vzz's sign and axis say little.", "The remaining notes are on the crystal's structure and ground state.", "In r²SCAN, a gap as narrow as this crystal's is often half the real one, or less."]}, "run_times": {"this_property": ["r²SCAN single point with electric field gradients (12 atoms, 256 k-points): 10 s on 4 vCPUs (AMD EPYC).", "r²SCAN single point (12 atoms, 256 k-points): 17 s on 4 vCPUs (AMD EPYC).", "Together these used 1.8 vCPU-minutes."]}}